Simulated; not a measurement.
{"formula": "C24H26N4", "space_group": "P-1", "property": "band gap under pressure", "method": {"name": "r²SCAN+rVV10, from cells of slightly less and more volume with the shape and atoms relaxed, at 0 K", "program": "dft", "known_error": "In our tests of r²SCAN on nine mostly stiff crystals without moments, the gap's dE/d ln V was on average 1.0 eV from the measured one and its dE/dP 7 meV per GPa, though a soft crystal's error per GPa can be many times that."}, "notes": ["Its molecules, chains or layers are only weakly bound to one another, so the modulus, and any slope per GPa, is rough.", "The remaining notes are on the crystal's structure and ground state.", "In a crystal of molecules, the gap in r²SCAN+rVV10 was typically 35 to 45% narrower than by G₀W₀ in our tests."], "caution": "Some of these results are doubtful; see the notes after them.", "structure": {"cell": {"a": 7.476, "b": 7.639, "c": 9.391, "alpha": 101.61, "beta": 110.32, "gamma": 95.86}, "sites": [["C", "2i", -0.0003, -0.0017, 0.2073], ["C", "2i", 0.0494, 0.1732, 0.1974], ["C", "2i", 0.0941, 0.3584, 0.7651], ["C", "2i", 0.1014, 0.9457, 0.3451], ["C", "2i", 0.1734, 0.7269, 0.5017], ["C", "2i", 0.2473, 0.0826, 0.4663], ["C", "2i", 0.2815, 0.2539, 0.4437], ["C", "2i", 0.3232, 0.6071, 0.177], ["C", "2i", 0.3772, 0.7227, 0.1222], ["C", "2i", 0.4395, 0.8613, 0.0603], ["C", "2i", 0.4529, 0.0447, 0.1321], ["C", "2i", 0.4873, 0.8184, 0.9269], ["H", "2i", 0.0275, 0.7875, 0.9094], ["H", "2i", 0.0714, 0.3779, 0.8758], ["H", "2i", 0.1166, 0.0956, 0.8907], ["H", "2i", 0.0959, 0.4882, 0.7342], ["H", "2i", 0.1283, 0.5826, 0.4868], ["H", "2i", 0.153, 0.8046, 0.6046], ["H", "2i", 0.2357, 0.319, 0.7834], ["H", "2i", 0.2749, 0.5052, 0.2279], ["H", "2i", 0.3284, 0.7516, 0.5226], ["H", "2i", 0.3315, 0.057, 0.5772], ["H", "2i", 0.392, 0.3592, 0.5382], ["H", "2i", 0.4143, 0.0776, 0.234], ["H", "2i", 0.4788, 0.6771, 0.8716], ["N", "2i", 0.0614, 0.7755, 0.3599], ["N", "2i", 0.1878, 0.303, 0.3119]], "relaxed_in": "r²SCAN+rVV10", "starting_structure": "a measured one from the Crystallography Open Database"}, "values": {"gap_slope_with_pressure_meV_per_GPa": -48.6, "gap_slope_with_log_volume_eV": 0.54, "least_direct_gap_slope_with_log_volume_eV": 0.58, "hydrostatic_bulk_modulus_GPa": 11.2}, "ground_state": {"method": "r²SCAN+rVV10", "program": "dft", "energy_above_hull_meV_per_atom": 234, "band_gap_eV": 2.67, "magnetic_order": "none"}, "notes_on_the_results": {"notes": ["With 2% less and more volume (steps of 0.02 in ln V), and the shape and atoms relaxed, the pressure changes by +0.24 and −0.20 GPa, which is a bulk modulus of 11.2 GPa. Each 1% of volume changes a by 0.44%, b by 0.29% and c by 0.21%, and the angles too.", "The r²SCAN+rVV10 gap changes by −11 meV when squeezed and by +11 meV when stretched, so dE/d ln V is 0.54 eV and dE/dP is −48.6 meV per GPa.", "The least direct gap changes by −12 meV when squeezed and by +11 meV when stretched, so its dE/d ln V is 0.58 eV and its dE/dP is −51.9 meV per GPa.", "A slope of under 1 eV in the volume is within the method's error, so even its sign is unsure.", "The remaining notes are on the crystal's structure and ground state.", "Its volume ends 7% smaller than in the measured structure from which it began. The calculation leaves out thermal and zero-point expansion."]}, "run_times": {"this_property": ["r²SCAN+rVV10 relaxation in a fixed cell, 11 runs (54 atoms, 96 k-points): from 23 s (1 step) to 2.5 min (9 steps) on 16 vCPUs (Intel Xeon), summing to 16 min.", "r²SCAN+rVV10 single point with band energies, 3 runs (54 atoms, 3×3×3 k-mesh): from 19 s to 26 s (both of those: bands at 82 k-points) on 16 vCPUs (Intel Xeon), summing to 65 s.", "Together these used 4.4 vCPU-hours."]}}